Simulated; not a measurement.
{"formula": "Ca2CoIr", "space_group": "R3m", "property": "relaxed structure and formation energy", "method": {"name": "r²SCAN+rVV10", "program": "dft", "known_error": "On layered crystals in our tests, it missed measured formation enthalpies by 0.08 eV per atom and volumes by 1.9% on average. Its competing phases and elements may have used any of our builds. Put on one zero, their energies agreed within 0.13 meV per atom in nine of ten, but about one magnetic run in fifty ended in another state."}, "notes": ["A learned potential took the relaxation's first steps, and DFT finished it. No distortion of lower symmetry was looked for, except any that an order of spins or orbitals brings, so the crystal may be unstable against one.", "The values with spin–orbit coupling rest on a further run, with no atom moved and the spins started along c. All the others leave it out.", "The hull is built from a list of measured and predicted phases of these elements, in the same method. Most of those were relaxed by a learned potential and then loosely by DFT, which in a few left the potential's cell as it was.", "In our tests the cohesive energies of 22 transition metals missed by 0.4 eV per atom on average, and a compound carries its elements' errors in proportion.", "The states at the Fermi level are averaged over about 0.1 eV.", "A label such as Ca1 counts that element's sites, in the structure's order.", "Our list of phases has no other structure of this formula, so none was compared.", "r²SCAN puts the magnetic metals Cr, Fe and Co too low in energy beside many of their compounds, so one that has been made can seem unstable, most of all where that element is among its competing phases. In our tests, the formation energies of CoSb, Co₂P, Zr₂Co, HfCo₂, FeGe, FeSi and Cr₃Si lay about 0.1 to 0.2 eV per atom above measured ones, but those of Pt's alloys with Cr or Fe (CrPt₃, FePt, FePt₃ and Fe₃Pt) lay about as far below.", "r²SCAN+rVV10 can give a metal moments that are too large, or that the real one lacks, and can choose the wrong order."], "caution": "Some of these results are doubtful; see the notes after them.", "values": {"formation_energy_eV_per_atom": -0.172, "energy_above_hull_meV_per_atom": 79, "cohesive_energy_eV_per_atom": 4.43, "band_gap_eV": 0.0, "states_at_fermi_level_per_eV_per_atom": 0.44, "unenhanced_sommerfeld_coefficient_mJ_per_K2_per_mol_of_atoms": 1.05, "density_g_per_cm3": 5.2, "volume_Å3_per_atom": 26.47, "magnetic_order": "antiferromagnetic", "kind_of_order_is_decided_in_this_method": true, "net_moment_μB_per_formula_unit": 0.0, "formation_energy_with_spin_orbit_eV_per_atom": -0.164, "band_gap_with_spin_orbit_eV": 0.0, "states_at_fermi_level_with_spin_orbit_per_eV_per_atom": 0.47, "dimensions_of_bonding": 2, "is_polar": true, "nearest_neighbours_Å": {"Co–Ir": 2.34, "Ca–Co": 3.02, "Ca–Ir": 3.03}, "neighbours": {"Ca1": "3 Co at 3.02 Å and 3 Ir at 3.04 Å", "Ca2": "3 Ir at 3.03 Å and 3 Co at 3.04 Å", "Co": "3 Ir at 2.34 Å and 6 Ca (3 at 3.02 and 3 at 3.04 Å)", "Ir": "3 Co at 2.34 Å and 6 Ca (3 at 3.03 and 3 at 3.04 Å)"}, "shortest_distances_of_other_pairs_Å": {"Ca–Ca": 3.84}, "lowest_mixture_of_other_formulas": [{"formula": "Ca3Ir", "space_group": "Pnma", "share_of_atoms": 0.6, "formation_energy_eV_per_atom": -0.29, "structure_is_from": "Alexandria"}, {"formula": "Co", "share_of_atoms": 0.25}, {"formula": "CaIr2", "space_group": "P6_3/mmc", "share_of_atoms": 0.15, "formation_energy_eV_per_atom": -0.51, "structure_is_by_analogy": true}], "energy_above_that_mixture_meV_per_atom": 79}, "structure": {"cell": {"a": 4.059, "c": 22.262}, "sites": [["Ca", "3a", 0, 0, 0], ["Ca", "3a", 0, 0, 0.1726], ["Co", "3a", 0, 0, 0.4192], ["Ir", "3a", 0, 0, 0.7534]], "relaxed_in": "r²SCAN+rVV10", "before_relaxation": {"source": "a calculated one from the Alexandria database", "space_group": "R3m", "cell": {"a": 4.094, "c": 22.466}, "sites": [["Ca", "3a", 0, 0, 0], ["Ca", "3a", 0, 0, 0.17], ["Co", "3a", 0, 0, 0.4181], ["Ir", "3a", 0, 0, 0.7519]]}}, "notes_on_the_results": {"notes": ["The strongest bonds, judged by their lengths, form layers, and the shortest contact between those is Ca–Ca at 4.28 Å.", "The formation energy is relative to fcc Ca, ferromagnetic fcc Co (lower in r²SCAN+rVV10 than its usual form) and fcc Ir.", "In its magnetic order, a distortion shifts atoms by up to 0.06 Å, which is averaged out in the structure that is given."]}, "run_times": {"relaxation_and_ground_state": ["The learned potential PET-OMat, first guess at the structure, which DFT may not use (4 atoms): 8 s on 4 vCPUs (Intel Xeon).", "r²SCAN+rVV10 single point, 7 runs: from 5 s (4 atoms, 500 k-points, light settings) to 16 s (4 atoms, 784 k-points, spin-polarised, light settings) on 4 vCPUs (AMD EPYC), summing to 65 s.", "r²SCAN+rVV10 single point, 5 runs (spin-polarised, light settings): from 16 s (8 atoms, 256 k-points) to 30 s (16 atoms, 128 k-points) on 16 vCPUs (AMD EPYC), summing to 1.7 min.", "r²SCAN+rVV10 relaxation, 6 runs (spin-polarised): from 13 s (4 atoms, 392 k-points, 5 steps) to 58 s (16 atoms, 512 k-points, 4 steps) on 16 vCPUs, summing to 3.3 min.", "r²SCAN+rVV10 single point with band energies (16 atoms, 512 k-points, bands at 60 k-points, spin-polarised): 81 s on 16 vCPUs (Intel Xeon).", "r²SCAN+rVV10 single point with density of states (16 atoms, 49 k-points, 392-point k-mesh for the density of states, spin-polarised): 33 s on 16 vCPUs (Intel Xeon).", "r²SCAN+rVV10+SOC single point with density of states (16 atoms, 49 k-points, 392-point k-mesh for the density of states): 63 s on 16 vCPUs (AMD EPYC).", "Together these used 2.2 vCPU-hours."]}}